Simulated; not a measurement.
{"formula": "Hf2PdGe2", "space_group": "C2/m", "property": "optical response and colour of a metal", "method": {"name": "r²SCAN", "program": "dft", "known_error": "In our tests on 21 metals, its reflectance near 633 nm missed the measured one by 4 percentage points in the median, but by 19 to 28 in copper, TiN and AuAl₂, and in an earlier test by 38 in VN."}, "notes": ["The spectrum is that of independent particles, without local fields or spin–orbit coupling. The free electrons' damping isn't calculated, but taken as 0.1 eV. The transitions between bands are smeared by 0.1 eV, and their lifetimes, which would smooth peaks and dips, are left out.", "A reflectance is a flat surface's at normal incidence, and the colour is that of its mirror reflection in daylight. They and ε are means over polarisations. The film is free-standing and has that mean ε, and the sunlight is AM1.5G. The sphere is far smaller than the wavelength, and a value for a range is a mean over photon energy.", "The lowest plasmon is taken as the first energy at which ε₁ rises through zero with an ε₂ under 2, or under 5 if that zero is sharp. The strongest peak of energy loss can lie far higher. Over 8 eV ε₁ often grazes zero, so the plasmon can be many eV wide, and another zero could have counted. Its energy hasn't been tested against measurement."], "structure": {"cell": {"a": 10.329, "b": 3.987, "c": 9.585, "beta": 117.64}, "sites": [["Hf", "4i", 0.0109, 0, 0.1835], ["Hf", "4i", 0.1907, 0, 0.6008], ["Pd", "4i", 0.2878, 0, 0.1459], ["Ge", "4i", 0.366, 0, 0.9289], ["Ge", "4i", 0.4676, 0, 0.6124]], "relaxed_in": "r²SCAN", "starting_structure": "a calculated one from the Alexandria database"}, "values": {"unscreened_plasma_energy_of_free_electrons_eV": 2.96, "least_unscreened_plasma_energy_over_polarisations_eV": 2.51, "polarisation_of_plasmon_and_onset": "in the direction in which the crystal conducts best", "lowest_plasmon_eV": 17.99, "interband_onset_eV": null, "reflectance_percent": {"450 nm": 45, "550 nm": 51, "633 nm": 51, "650 nm": 51}, "permittivity_at_633_nm": {"ε1": 5.0, "ε2": 21}, "interband_ε2": {"0.5 eV": 61, "0.75 eV": 35, "1 eV": 25, "1.25 eV": 24, "1.5 eV": 23, "2 eV": 20, "3 eV": 14, "5 eV": 11}, "colour_CIELAB": {"L*": 76, "a*": -2, "b*": 5, "C*": 5}, "sunlight_absorbed_by_an_opaque_piece_percent": 47, "daylight_through_a_10_nm_film_percent": 23, "width_of_hyperbolic_range_eV": 0.0, "absorption_of_a_small_sphere_in_water_um2_per_um3": {"400 to 700 nm": 14, "700 to 1350 nm": 5.1}, "mean_interband_ε2_from_800_to_2500_nm": 30}, "ground_state": {"method": "r²SCAN", "program": "dft", "energy_above_hull_meV_per_atom": 69, "magnetic_order": "none"}, "notes_on_the_results": {"notes": ["The free electrons' plasma energy is 2.96 eV (3.3 at 17° from a, 3.1 along b and 2.5 at 45° from c). The plasmon is given for light polarised in the direction in which the crystal conducts best. That polarisation's ε₁ first rises through zero at 0.99 eV, but with an ε₂ of 25 that is too damped to count as a plasmon. The lowest zero that is sharp, or has little loss, is the plasmon at 17.99 eV.", "For light polarised in the direction in which the crystal conducts best, the ε₂ of the transitions between bands is already over 1 at 0.3 eV, the lowest energy that is looked at, so no onset is given. A clear window, in which it stays under 1 just above the plasmon, is looked for only where the plasmon lies under 5 eV.", "At 633 nm, depending on the polarisation, the reflectance runs from 45 to 54%, a contrast of 9 points.", "The absorption of a small sphere of it in water has no strong, clear peak between 0.5 and 5 eV, but rises to 42 μm² per μm³ by 5 eV. The sphere's plasmon needs ε₁ near −3.5 and a small ε₂.", "From 0.58 eV to 1.59 eV, ε₁ is negative for one polarisation and positive for another, and that is the widest of several such stretches. But to count as hyperbolic it has to be larger in size than ε₂ in both, and no such range is 0.05 eV wide. Within that stretch it comes nearest at 0.91 eV, where ε is −10 + 33i at 9° from c and 8.3 + 26i nearly perpendicular to the bc plane."]}, "run_times": {"this_property": ["r²SCAN single point with independent-particle optics (10 atoms, 450 k-points, 181 bands, k·p interpolation between the k-points): 43 s on 16 vCPUs (AMD EPYC)."]}}